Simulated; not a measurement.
{"formula": "VCl2", "space_group": "P-3m1", "property": "relaxed structure and ground state", "method": {"name": "vdW-DF3-opt2", "program": "VASP 6.6.1", "in_general": "The crystal is relaxed with density functional theory in VASP, a plane-wave PAW code, using vdW-DF3-opt2, a nonlocal van der Waals functional, with spin. DFT starts from a learned potential's guess (PET-MAD or PET-OMat) where that lies near the starting structure, and from the starting structure too where the guess goes far. A few collinear magnetic orders are tried wherever a moment survives, and the relaxation keeps the starting symmetry unless such an order lowers it. All this is at 0 K, for perfectly ordered crystals, without zero-point energy, spin–orbit coupling or a Hubbard U. VASP gives the energies, forces and stresses, and our own optimiser moves the atoms and the cell, with the stress corrected for the finite cutoff.", "caveats": ["This functional's exchange is a GGA's, which makes a magnetic insulator's gap far too narrow, or closes it. In our test rev-vdW-DF2 gave NiCl₂ 1.0 eV, where HSE06 gave 4.2."]}, "notes": ["This functional's exchange is a GGA's, which makes a magnetic insulator's gap far too narrow, or closes it. In our test rev-vdW-DF2 gave NiCl₂ 1.0 eV, where HSE06 gave 4.2."], "caution": "Some of these results are doubtful; see the notes after them.", "structure": {"cell": {"a": 3.462, "c": 5.824}, "sites": [["V", "1a", 0, 0, 0], ["Cl", "2d", "1/3", "2/3", 0.2432]], "relaxed_in": "vdW-DF3-opt2", "starting_structure": "a calculated one from the Materials Project", "before_relaxation": {"space_group": "P-3m1", "cell": {"a": 3.639, "c": 6.091}, "sites": [["V", "1a", 0, 0, 0], ["Cl", "2d", "1/3", "2/3", 0.2217]]}}, "values": {"volume_Å3_per_atom": 20.15, "density_g_per_cm3": 3.35, "formation_energy_eV_per_atom": -1.366, "band_gap_eV": 1.42, "least_direct_gap_eV": 1.43, "magnetic_order": "antiferromagnetic", "net_spin_moment_μB_per_formula_unit": 0.0, "largest_atomic_spin_moment_μB": 2.25}, "measured": ["Measured at an unlisted temperature: a = 3.600 Å and c = 5.830 Å (Acta Chemica Scandinavica 13, 2146, 1959; COD 1528165). The relaxed volume is 7.6% smaller. Only the cell is compared, since that entry's coordinates are uncertain."], "notes_on_the_results": {"notes": ["Relaxed VCl₂: space group P-3m1, 3 atoms in the primitive cell, 20.15 Å³ per atom, 3.35 g/cm³", "Neighbours: V has 6 Cl at 2.45 Å [VCl₆ octahedron]. Cl has 3 V at 2.45 Å. The shortest V–V distance is 3.46 Å.", "The strongest bonds, judged by their lengths, form layers, and the shortest contact between those is Cl–Cl at 3.60 Å.", "Formation energy: −1.366 eV per atom, from bcc V (space group Im-3m) and Cl₂ molecules.", "Magnetism: antiferromagnetic, with no net moment. Spins are opposed in 2/3 of the V–V pairs at 3.46 Å. The moments within atomic spheres, whose radii are about 0.4 of each atom's shortest bond and so grow with it, are V ±2.25 μB.", "This is the lowest state found from 14 collinear starts. On one structure close to the final one, rougher runs with fewer k-points give the states these energies in meV per V, by the share of V–V pairs that are opposed: this order (2/3 at 3.46 Å, all at 5.82 Å and 1/3 at 6.00 Å), −163; 2/3 at 3.46 Å, all at 5.82 Å and 2/3 at 6.00 Å, −158; 2/3 at 3.46 Å, none at 5.82 Å and 2/3 at 6.00 Å, −157; parallel, 0. With each relaxed and with the full k-points, this state lies 121 meV per V below parallel spins. The list leaves out further states, from +0.8 up.", "By our own fit to the orders' energies, the V–V pairs at 3.46 Å favour opposed spins, yet this order has 1/3 of them parallel. So a non-collinear order, which this search leaves out, is likely to be lower on the undistorted crystal, although this order's distortion can make up for that.", "This order strains the crystal by up to 1.4% and shifts atoms by up to 0.09 Å, which is averaged out in the structure above. Before that averaging, V has 6 Cl (2 at 2.44, 2 at 2.45 and 2 at 2.47 Å).", "Band gap (vdW-DF3-opt2): 1.42 eV, indirect. The least direct gap is 1.43 eV. That is in the zone of the magnetic cell, which is 4 times as large as the crystal's primitive cell and folds its bands."]}, "run_times": {"this_calculation": ["VASP, vdW-DF3-opt2 single point, 18 runs (light settings): from 13 s (3 atoms, 100 k-points) to 4.3 min (12 atoms, 48 k-points, spin-polarised) on 16 vCPUs, summing to 20 min.", "The learned potential PET-OMat, finite-difference Hessian to precondition DFT's relaxation, 8 runs: from 8 s to 12 s (both of those: 3 atoms) on 4 vCPUs (AMD EPYC), summing to 77 s.", "VASP, vdW-DF3-opt2 relaxation, 8 runs (spin-polarised): from 77 s (3 atoms, 100 k-points, 3 steps) to 10 min (12 atoms, 128 k-points, 3 steps) on 16 vCPUs, summing to 36 min.", "VASP, vdW-DF3-opt2 single point with band energies (12 atoms, 128 k-points, bands at 178 k-points, spin-polarised): 11 min on 16 vCPUs (Intel Xeon).", "Together these used 18 vCPU-hours."]}}